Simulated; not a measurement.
{"formula": "MgAl2Te2Se2", "space_group": "C2", "property": "Seebeck coefficient against doping and temperature", "of": {"carriers": "electrons"}, "method": {"name": "Boltzmann equation at a constant relaxation time, on HSE06's bands with spin–orbit coupling, as our own script fitted them to its levels and r²SCAN's", "program": "The DFT code and BoltzTraP2 26.3.1", "known_error": "In our only tests with gaps over 1 eV in r²SCAN, on three oxides and TiCoSb, whose gaps reach 2.2 eV, it fell short of all 14 measured coefficients, typically by a third."}, "notes": ["BoltzTraP2 interpolated the bands from 383 k-points that symmetry leaves distinct, and misses further points near the edges by about 1 meV.", "Each mass is that of one parabolic band with as many electrons and the same conductivity or Seebeck coefficient.", "The values without an axis are for grains of all orientations side by side. In so low a symmetry the axes are the conductivity's principal ones, which are found anew at each doping and temperature.", "While one sign of carrier conducts, the coefficient depends on how the relaxation time changes with energy, and not on its length. The second set of values has scattering in proportion to the density of states, which in doped crystals missed measurements by more, nearly always falling short, and sometimes had the wrong sign.", "Doping only moves the Fermi level in the static crystal's bands, which is crude at 10²¹ per cm³. Phonon drag and polarons are left out, and whether the crystal can be so doped or so heated isn't calculated.", "The remaining notes are on the crystal's structure and ground state.", "The gap in r²SCAN+rVV10 is typically 20 to 30% too narrow, by our tests.", "With spin–orbit coupling a gap in r²SCAN+rVV10 is usually too narrow, so it needn't be nearer the real one than the gap without."], "caution": "Some of these results are doubtful; see the notes after them.", "values": {"net_doping_per_cm3": [1e+18, 1e+19, 1e+20, 1e+21], "seebeck_coefficient_microvolt_per_K": {"300 K": [-349, -165, -50, null], "600 K": [-444, -252, -105, null], "900 K": [-515, -321, -162, null]}, "seebeck_coefficient_with_scattering_by_density_of_states_microvolt_per_K": {"300 K": [-297, -122, -22, null], "600 K": [-386, -196, -45, null], "900 K": [-438, -244, -73, null]}, "seebeck_coefficient_by_axis_microvolt_per_K": {"best conducting": {"300 K": [-350, -166, -51, null], "600 K": [-445, -253, -105, null], "900 K": [-514, -320, -159, null]}, "second": {"300 K": [-350, -166, -50, null], "600 K": [-445, -253, -108, null], "900 K": [-517, -324, -166, null]}, "third": {"300 K": [-347, -163, -48, null], "600 K": [-441, -249, -104, null], "900 K": [-513, -319, -164, null]}}, "conductivity_over_relaxation_time_1e18_per_ohm_m_s": {"300 K": [0.086, 0.84, 7.4, null], "600 K": [0.081, 0.8, 7.2, null], "900 K": [0.076, 0.75, 7.0, null]}, "conductivity_over_relaxation_time_by_axis_1e18_per_ohm_m_s": {"best conducting": {"300 K": [0.12, 1.1, 10, null], "600 K": [0.11, 1.1, 10, null], "900 K": [0.1, 1.0, 9.5, null]}, "second": {"300 K": [0.075, 0.74, 6.6, null], "600 K": [0.071, 0.71, 6.5, null], "900 K": [0.068, 0.67, 6.3, null]}, "third": {"300 K": [0.066, 0.64, 5.3, null], "600 K": [0.061, 0.6, 5.2, null], "900 K": [0.056, 0.55, 5.1, null]}}, "fermi_level_above_the_conduction_band_bottom_eV": {"300 K": [-0.04, 0.04, 0.22, null], "600 K": [-0.13, 0.0, 0.2, null], "900 K": [-0.26, -0.07, 0.17, null]}, "conductivity_mass_in_electron_masses": {"300 K": [0.33, 0.33, 0.38, null], "600 K": [0.35, 0.35, 0.39, null], "900 K": [0.37, 0.38, 0.41, null]}, "seebeck_mass_in_electron_masses": {"300 K": [0.32, 0.33, 0.36, null], "600 K": [0.34, 0.35, 0.41, null], "900 K": [0.39, 0.4, 0.49, null]}, "highest_power_factor_over_relaxation_time_1e10_W_per_m_K2_s": {"300 K": 5.3, "600 K": 20, "900 K": 41}, "doping_at_that_power_factor_per_cm3": {"300 K": 6e+20, "600 K": 7e+20, "900 K": 8e+20}, "seebeck_coefficient_at_that_power_factor_microvolt_per_K": {"300 K": -38, "600 K": -72, "900 K": -98}, "with_a_coefficient_of_at_least_100_microvolt_per_K": {"highest_power_factor_over_relaxation_time_1e10_W_per_m_K2_s": {"300 K": 2.4, "600 K": 8.4, "900 K": 40}, "doping_at_that_power_factor_per_cm3": {"300 K": 2e+19, "600 K": 1e+20, "900 K": 7e+20}, "seebeck_coefficient_at_that_power_factor_microvolt_per_K": {"300 K": -129, "600 K": -100, "900 K": -100}}, "gap_of_these_bands_eV": 2.64}, "structure": {"cell": {"a": 8.35, "b": 11.125, "c": 5.927, "beta": 133.2}, "sites": [["Mg", "2a", 0, 0, 0], ["Al", "2a", 0, 0.4936, 0], ["Al", "2b", 0, 0.7287, 0.5], ["Te", "4c", 0.2256, 0.3515, 0.4817], ["Se", "4c", 0.2258, 0.6212, 0.984]], "relaxed_in": "r²SCAN+rVV10", "starting_structure": "a calculated one from the Open Quantum Materials Database"}, "ground_state": {"method": "r²SCAN+rVV10", "program": "dft", "energy_above_hull_meV_per_atom": 14, "magnetic_order": "none"}, "notes_on_the_results": {"notes": ["The bands are r²SCAN's, corrected by a fit to HSE06's own levels at 48 k-points. Near the edges the fit misses a point that is left out of it by about 2 meV, on average.", "The bands have a gap of 2.64 eV, against a gap of 2.34 eV in r²SCAN with spin–orbit coupling.", "Within 0.3 eV of their bottom, the conduction bands have minima at Γ (one valley).", "A null Seebeck coefficient at one doping is where the Fermi level would lie over 0.5 eV beyond the gap, which wasn't calculated.", "The highest power factor is sought among the dopings of 10¹⁷ to 10²¹ per cm³ that give the coefficient the carriers' own sign, and leave the Fermi level within 0.5 eV of the gap. At 300, 600 and 900 K it is still rising at one of those limits. At 300, 600 and 900 K its coefficient is under 100 μV/K in size, so the carriers' own conduction of heat would leave a poor thermoelectric."]}, "run_times": {"this_property": ["r²SCAN single point, 2 runs (7 atoms): 9 s (48 k-points) and 16 s (200 k-points) on 4 vCPUs (AMD EPYC).", "r²SCAN single point with band energies, 2 runs (7 atoms, 48 k-points): 14 s (bands at 25 k-points) and 22 s (bands at 110 k-points) on 4 vCPUs (AMD EPYC).", "r²SCAN+SOC single point with band energies, 6 runs (7 atoms, 48 k-points): from 15 s (bands at 65 k-points) to 26 s (bands at 96 k-points) on 16 vCPUs, summing to 1.9 min.", "Gaussian-process model of a hybrid's correction to the bands, 3 runs: 2 s each on 4 vCPUs (AMD EPYC), summing to 6 s.", "HSE06+SOC single point with band energies, 2 runs (7 atoms, 3×3×3 k-mesh, light settings): 89 s (bands at 17 k-points) and 1.9 min (bands at 21 k-points) on 16 vCPUs (AMD EPYC).", "BoltzTraP2, band interpolation and Boltzmann transport (7 atoms, 16 bands, 383 irreducible k-points): 8 s on 4 vCPUs (AMD EPYC).", "BoltzTraP2, band interpolation and search for valleys (7 atoms, 16 bands, 383 irreducible k-points): 4 s on 4 vCPUs (AMD EPYC).", "Together these used 90 vCPU-minutes."]}}